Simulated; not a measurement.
{"material": "BaZr₀.₅Ti₀.₅O₃/BaSn₀.₂₅Ge₀.₇₅O₃ on BaHf₀.₅Ti₀.₅O₃(001)", "family": "junctions of perovskite oxides", "design": {"substrate": "BaHf0.5Ti0.5O3", "face": "001", "first": "BaZr0.5Ti0.5O3", "second": "BaSn0.25Ge0.75O3"}, "junction": "BaZr₀.₅Ti₀.₅O₃/BaSn₀.₂₅Ge₀.₇₅O₃ on BaHf₀.₅Ti₀.₅O₃(001)", "structure": "perovskite", "substrate": "BaHf₀.₅Ti₀.₅O₃", "face": "(001)", "method": {"program": "dft", "version": "0.2.0 for most permittivities and relaxations of superlattices", "settings": "PAW at 520 eV. Each layer is relaxed in r²SCAN as a strained bulk crystal. Its band edges are those of a dielectric-dependent hybrid, which is PBE0 with its share of exact exchange set once to the inverse of the layer's electronic permittivity in r²SCAN. r²SCAN adds the shifts from a finer k-mesh and from spin–orbit coupling. The potentials at the atoms of an r²SCAN superlattice line up the two layers, whose middles are held while the interfaces relax, and the barriers are the mean of its two interfaces'."}, "check_against_measurements": {"summary": "The barrier for holes was compared with five measured junctions (Schafranek et al., 2011; Treske et al., 2015; Baniecki et al., 2017; Kim et al., 2019; Hoffmann et al., 2026), which are too few for a verdict. Two of the five are photoemission values that their authors think 0.3 and 0.4 eV too small, and two more junctions were left out since laboratories disagree. Its mean error was 0.58 eV in a value, more than the measured values' mean size of 0.34 eV, and 0.43 eV in a change between two junctions, which beats predicting no change (0.73 eV) only through one of the five. Two barriers calculated as 1.1 eV were measured as 0.16 and 0.30 eV, and one calculated as −0.54 eV as 0.15 eV. HSE06, which hadn't been chosen beforehand, did better on the same five, with 0.37 eV in a value and 0.16 eV in a change. The barrier for electrons did worse than predicting no change, with a mean error of 1.2 eV on six junctions, whose values were derived from valence offsets and gaps, or from tunnelling fits that their authors call underestimates (Kim et al., 2017 and 2019; Cho et al., 2021). Alloys and the gaps are unchecked.", "properties": {"barrier for holes": {"bar": "missed, with too few cases, an error in a change of 0.43 eV, against a bar of 0.35 and 0.73 for predicting no change, and an error in a value of 0.58 eV, against a bar of 0.17", "least_change_taken_as_resolved": "0.75 eV"}}, "failed": {"barrier for electrons": "an error in a change of 0.83 eV, against a bar of 0.13 and 0.27 for predicting no change"}}, "warnings": "An alloy is one small ordered cell, the interfaces are undoped, and the atoms don't vibrate. Whether a layer could be grown, or would relax its strain, separate or take another structure, is untested. Each bulk layer keeps a centre of inversion, so a ferroelectric is calculated unpolarised. The superlattice's free planes can polarise. In five junctions with a titanate, barring their moves in the plane changed the r²SCAN line-up by up to 0.05 eV. Relaxed in the DFT code's r²SCAN, eleven alloys' lattice constants lay from 0.1% below to 0.8% above the interpolated ones, so an alloy's strains can be out by that much. Two B cations in equal amounts are in rock-salt order, whose gap may be far from a random alloy's. The layers share an AO plane at one interface and a BO₂ plane at the other, and the barriers are the mean of the two. Those planes leave no charge even where the cations' valences differ, so any electron gas is left out.", "definitions": "The barrier for electrons is the second layer's conduction edge less the first's, and that for holes is the first's valence edge less the second's. Of the four methods, the last is the result, and the only one that the check against measurements speaks of. The substrate only sets the lattice in the plane. Strain is positive under tension, against a lattice that in an alloy is interpolated linearly between calculated ones.", "barriers_from_the_first_layer_into_the_second_eV": {"r²SCAN": {"electrons": -1.821, "holes": -0.408}, "HSE06": {"electrons": -2.038, "holes": -0.272}, "dielectric-dependent hybrid": {"electrons": -2.049, "holes": -0.283}, "that hybrid with spin–orbit coupling": {"electrons": -2.035, "holes": -0.278}}, "calculated_alignment": "straddling (type I)", "layers": [{"material": "BaZr₀.₅Ti₀.₅O₃", "is_an_ordered_model_of_an_alloy": true, "strains_along_the_cell_vectors_in_the_plane_percent": [-0.34, -0.34], "principal_strains_in_the_plane_percent": [-0.34, -0.34], "strain_along_the_growth_percent": 0.03, "mean_bonds_A": {"Zr–O": 2.105, "Ti–O": 1.985}, "mean_B_O_B_angles_degrees": {"in the plane": 180.0, "across the plane": 179.9}, "electronic_permittivity_r2scan": 5.13, "share_of_exact_exchange": 0.195, "orbitals_of_the_edges_r2scan": {"valence": {"O 2p": 1.0}, "conduction": {"O 2p": 0.012, "Zr 4d": 0.316, "Ti 3d": 0.67}}, "gap_eV": {"r²SCAN": 2.81, "HSE06": 3.87, "dielectric-dependent hybrid": 4.11, "that hybrid with spin–orbit coupling": 4.094}, "structure_before_relaxing_A": {"symbols": ["O", "O", "O", "O", "O", "O", "O", "O", "O", "O", "O", "O", "Zr", "Ti", "Ti", "Zr", "Ba", "Ba", "Ba", "Ba"], "cell": [[5.778, 0.0, 0.0], [0.0, 5.778, 0.0], [0.0, 0.0, 8.216016]], "positions": [[1.30005, 1.58895, -0.205416], [4.18905, 1.30005, 0.205416], [1.58895, 4.47795, -0.205416], [4.47795, 4.18905, 0.205416], [0.288878, 0.0, 2.054004], [2.600122, 2.889, 2.054004], [1.30005, 1.58895, 4.313424], [4.18905, 1.30005, 3.902592], [1.58895, 4.47795, 4.313424], [4.47795, 4.18905, 3.902592], [-0.288878, 0.0, 6.162012], [3.177878, 2.889, 6.162012], [0.0, 0.0, 0.0], [2.889, 2.889, 0.0], [0.0, 0.0, 4.108008], [2.889, 2.889, 4.108008], [2.889, 0.0, 2.054004], [0.0, 2.889, 2.054004], [2.889, 0.0, 6.162012], [0.0, 2.889, 6.162012]]}, "structure_after_relaxing_A": {"symbols": ["O", "O", "O", "O", "O", "O", "O", "O", "O", "O", "O", "O", "Zr", "Ti", "Ti", "Zr", "Ba", "Ba", "Ba", "Ba"], "cell": [[5.778, 0.0, 0.0], [0.0, 5.778, 0.0], [-0.000512, 0.0, 8.20179]], "positions": [[1.486656, 1.487127, 8.201044], [4.290905, 1.487204, 0.000759], [1.486583, 4.290796, 8.201032], [4.290832, 4.290873, 0.000746], [0.000918, 2e-05, 2.109754], [2.887826, 2.88902, 1.991141], [1.401649, 1.401796, 4.101654], [4.375912, 1.401873, 4.100149], [1.401576, 4.376127, 4.101641], [4.375839, 4.376204, 4.100136], [5.77657, -2e-05, 6.092036], [2.889662, 2.88898, 6.210649], [-0.0, 0.0, 0.0], [2.889, 2.889, 0.0], [-0.000256, 0.0, 4.100895], [2.888744, 2.889, 4.100895], [2.88887, -4.8e-05, 2.050386], [-0.000126, 2.888952, 2.050509], [2.888618, 4.8e-05, 6.151404], [-0.000385, 2.889048, 6.151281]]}}, {"material": "BaSn₀.₂₅Ge₀.₇₅O₃", "is_an_ordered_model_of_an_alloy": true, "strains_along_the_cell_vectors_in_the_plane_percent": [2.88, 2.88], "principal_strains_in_the_plane_percent": [2.88, 2.88], "strain_along_the_growth_percent": -1.6, "mean_bonds_A": {"Sn–O": 2.092, "Ge–O": 1.987}, "mean_B_O_B_angles_degrees": {"in the plane": 180.0, "across the plane": 180.0}, "electronic_permittivity_r2scan": 5.03, "share_of_exact_exchange": 0.199, "orbitals_of_the_edges_r2scan": {"valence": {"O 2p": 0.998}, "conduction": {"O 2s": 0.2, "O 2p": 0.199, "Sn 5s": 0.169, "Ge 4s": 0.397, "Ba 6s": 0.028}}, "gap_eV": {"r²SCAN": 0.581, "HSE06": 1.56, "dielectric-dependent hybrid": 1.778, "that hybrid with spin–orbit coupling": 1.781}, "structure_before_relaxing_A": {"symbols": ["O", "O", "O", "O", "O", "O", "O", "O", "O", "O", "O", "O", "Sn", "Ge", "Ge", "Ge", "Ba", "Ba", "Ba", "Ba"], "cell": [[5.778, 0.0, 0.0], [0.0, 5.778, 0.0], [0.0, 0.0, 7.80862]], "positions": [[1.30005, 1.58895, -0.195196], [4.18905, 1.30005, 0.195196], [1.58895, 4.47795, -0.195196], [4.47795, 4.18905, 0.195196], [0.288928, 0.0, 1.952155], [2.600072, 2.889, 1.952155], [1.30005, 1.58895, 4.099507], [4.18905, 1.30005, 3.709114], [1.58895, 4.47795, 4.099507], [4.47795, 4.18905, 3.709114], [-0.288928, 0.0, 5.856465], [3.177928, 2.889, 5.856465], [0.0, 0.0, 0.0], [2.889, 2.889, 0.0], [0.0, 0.0, 3.90431], [2.889, 2.889, 3.90431], [2.889, 0.0, 1.952155], [0.0, 2.889, 1.952155], [2.889, 0.0, 5.856465], [0.0, 2.889, 5.856465]]}, "structure_after_relaxing_A": {"symbols": ["O", "O", "O", "O", "O", "O", "O", "O", "O", "O", "O", "O", "Sn", "Ge", "Ge", "Ge", "Ba", "Ba", "Ba", "Ba"], "cell": [[5.778, 0.0, 0.0], [0.0, 5.778, 0.0], [-6e-06, 5e-05, 7.815795]], "positions": [[1.48914, 1.489206, 7.815752], [4.272418, 1.505599, 6.6e-05], [1.505576, 4.272451, 7.815728], [4.288853, 4.288844, 4.3e-05], [6.1e-05, 3e-06, 2.041651], [2.88893, 2.889014, 1.95668], [1.600222, 1.600217, 3.907951], [4.477092, 1.300896, 3.907827], [1.300902, 4.477155, 3.907968], [4.177771, 4.177834, 3.907843], [5.777933, 4.7e-05, 5.774144], [2.889063, 2.889037, 5.859115], [-0.0, -0.0, -0.0], [2.889, 2.889, -0.0], [-3e-06, 2.5e-05, 3.907897], [2.888997, 2.889025, 3.907897], [2.889002, -7e-06, 1.982293], [2.4e-05, 2.889032, 1.982313], [2.888991, 5.7e-05, 5.833501], [-3e-05, 2.889018, 5.833481]]}}], "superlattice": {"thicknesses_A": {"BaSn₀.₂₅Ge₀.₇₅O₃": 21.5, "BaZr₀.₅Ti₀.₅O₃": 26.7}, "atoms_held": [1, 3, 6, 8, 11, 14, 17, 20, 23, 26, 29, 31, 34, 36, 39, 42, 45, 48, 51, 53, 56, 59, 63, 66, 70, 73, 76, 79, 82, 85, 89, 92, 95, 98, 102, 105, 108, 111, 115, 118], "structure_before_relaxing_A": {"symbols": ["O", "O", "O", "O", "O", "O", "O", "O", "O", "O", "O", "O", "O", "O", "O", "O", "O", "O", "O", "O", "O", "O", "O", "O", "O", "O", "O", "O", "O", "O", "O", "O", "O", "Sn", "Sn", "Sn", "Ge", "Ge", "Ge", "Ge", "Ge", "Ge", "Ge", "Ge", "Ba", "Ba", "Ba", "Ba", "Ba", "Ba", "Ba", "Ba", "Ba", "Ba", "Ba", "O", "O", "O", "O", "O", "O", "O", "O", "O", "O", "O", "O", "O", "O", "O", "O", "O", "O", "O", "O", "O", "O", "O", "O", "O", "O", "O", "O", "O", "O", "O", "O", "O", "O", "O", "O", "O", "O", "O", "Zr", "Zr", "Zr", "Ti", "Ti", "Ti", "Ti", "Ti", "Ti", "Ti", "Zr", "Zr", "Zr", "Ba", "Ba", "Ba", "Ba", "Ba", "Ba", "Ba", "Ba", "Ba", "Ba", "Ba", "Ba", "Ba"], "cell": [[5.778, 0.0, 0.0], [0.0, 5.778, 0.0], [-0.00168, 0.000138, 48.149254]], "positions": [[1.487466, 1.489293, 48.149211], [1.48914, 1.489206, 7.815752], [1.489134, 1.489256, 15.631547], [4.272412, 1.505649, 7.815861], [4.272406, 1.505699, 15.631656], [1.503902, 4.272538, 48.149187], [1.505576, 4.272451, 7.815728], [1.50557, 4.272501, 15.631523], [4.288847, 4.288894, 7.815838], [4.288841, 4.288944, 15.631633], [6.1e-05, 5.778003, 2.041651], [5.5e-05, 5.3e-05, 9.857446], [4.9e-05, 0.000103, 17.673241], [2.88893, 2.889014, 1.95668], [2.888924, 2.889064, 9.772475], [2.888918, 2.889114, 17.58827], [1.600222, 1.600217, 3.907951], [1.600216, 1.600267, 11.723746], [1.60021, 1.600317, 19.539541], [4.477092, 1.300896, 3.907827], [4.477086, 1.300946, 11.723622], [4.47708, 1.300996, 19.539417], [1.300902, 4.477155, 3.907968], [1.300896, 4.477205, 11.723763], [1.30089, 4.477255, 19.539558], [4.177771, 4.177834, 3.907843], [4.177765, 4.177884, 11.723638], [4.177759, 4.177934, 19.539433], [-6.7e-05, 4.7e-05, 5.774144], [-7.3e-05, 9.7e-05, 13.589939], [2.889063, 2.889037, 5.859115], [2.889057, 2.889087, 13.67491], [2.889051, 2.889137, 21.490705], [0.0, -0.0, 0.0], [-6e-06, 5e-05, 7.815795], [-1.2e-05, 0.0001, 15.63159], [2.888994, 2.88905, 7.815795], [2.888988, 2.8891, 15.63159], [-3e-06, 2.5e-05, 3.907897], [-9e-06, 7.5e-05, 11.723692], [-1.5e-05, 0.000125, 19.539487], [2.888997, 2.889025, 3.907897], [2.888991, 2.889075, 11.723692], [2.888985, 2.889125, 19.539487], [2.889002, 5.777993, 1.982293], [2.888996, 4.3e-05, 9.798088], [2.88899, 9.3e-05, 17.613883], [2.4e-05, 2.889032, 1.982313], [1.8e-05, 2.889082, 9.798108], [1.2e-05, 2.889132, 17.613903], [2.888991, 5.7e-05, 5.833501], [2.888985, 0.000107, 13.649296], [-3e-05, 2.889018, 5.833481], [-3.6e-05, 2.889068, 13.649276], [-4.2e-05, 2.889118, 21.465071], [1.487023, 1.487264, 23.543138], [1.486511, 1.487264, 31.744928], [1.485999, 1.487264, 39.946718], [4.29076, 1.487341, 23.544643], [4.290248, 1.487341, 31.746433], [4.289736, 1.487341, 39.948223], [4.290905, 1.487204, 0.000759], [1.48695, 4.290934, 23.543126], [1.486438, 4.290934, 31.744916], [1.485926, 4.290934, 39.946706], [4.290687, 4.291011, 23.54463], [4.290175, 4.291011, 31.74642], [4.289663, 4.291011, 39.94821], [4.290832, 4.290873, 0.000746], [0.000773, 0.000157, 25.653638], [0.000261, 0.000157, 33.855428], [-0.000251, 0.000157, 42.057218], [2.887681, 2.889158, 25.535025], [2.887169, 2.889158, 33.736815], [2.886657, 2.889158, 41.938605], [1.401504, 1.401933, 27.645538], [1.400992, 1.401933, 35.847328], [1.40048, 1.401934, 44.049118], [4.375767, 1.40201, 27.644033], [4.375255, 1.40201, 35.845823], [4.374743, 1.40201, 44.047613], [1.401431, 4.376264, 27.645525], [1.400919, 4.376264, 35.847315], [1.400407, 4.376264, 44.049105], [4.375694, 4.376342, 27.64402], [4.375182, 4.376342, 35.84581], [4.37467, 4.376342, 44.0476], [5.776937, 0.000117, 21.43413], [5.776425, 0.000117, 29.63592], [5.775913, 0.000117, 37.83771], [5.775401, 5.778118, 46.0395], [2.889517, 2.889118, 29.754533], [2.889005, 2.889118, 37.956323], [2.888493, 2.889118, 46.158113], [-0.000145, 0.000137, 23.543884], [-0.000657, 0.000137, 31.745674], [-0.001169, 0.000137, 39.947464], [2.888855, 2.889137, 23.543884], [2.888343, 2.889137, 31.745674], [2.887831, 2.889137, 39.947464], [2.889, 2.889, -0.0], [-0.000401, 0.000137, 27.644779], [-0.000913, 0.000137, 35.846569], [-0.001425, 0.000137, 44.048359], [2.888599, 2.889137, 27.644779], [2.888087, 2.889137, 35.846569], [2.887575, 2.889138, 44.048359], [2.888725, 8.9e-05, 25.59427], [2.888213, 5.778089, 33.79606], [2.887701, 5.77809, 41.99785], [-0.000271, 2.88909, 25.594393], [-0.000783, 2.88909, 33.796183], [-0.001295, 2.88909, 41.997973], [2.888985, 0.000185, 21.493498], [2.888473, 0.000185, 29.695288], [2.887961, 0.000185, 37.897078], [2.887449, 0.000185, 46.098868], [-0.00053, 2.889186, 29.695165], [-0.001042, 2.889186, 37.896955], [-0.001554, 2.889186, 46.098745]]}, "structure_after_relaxing_A": {"symbols": ["O", "O", "O", "O", "O", "O", "O", "O", "O", "O", "O", "O", "O", "O", "O", "O", "O", "O", "O", "O", "O", "O", "O", "O", "O", "O", "O", "O", "O", "O", "O", "O", "O", "Sn", "Sn", "Sn", "Ge", "Ge", "Ge", "Ge", "Ge", "Ge", "Ge", "Ge", "Ba", "Ba", "Ba", "Ba", "Ba", "Ba", "Ba", "Ba", "Ba", "Ba", "Ba", "O", "O", "O", "O", "O", "O", "O", "O", "O", "O", "O", "O", "O", "O", "O", "O", "O", "O", "O", "O", "O", "O", "O", "O", "O", "O", "O", "O", "O", "O", "O", "O", "O", "O", "O", "O", "O", "O", "O", "Zr", "Zr", "Zr", "Ti", "Ti", "Ti", "Ti", "Ti", "Ti", "Ti", "Zr", "Zr", "Zr", "Ba", "Ba", "Ba", "Ba", "Ba", "Ba", "Ba", "Ba", "Ba", "Ba", "Ba", "Ba", "Ba"], "cell": [[5.778, 0.0, 0.0], [0.0, 5.778, 0.0], [-0.00168, 0.000138, 48.149254]], "positions": [[1.483616, 1.476464, 48.080861], [1.48914, 1.489206, 7.815752], [1.487984, 1.49173, 15.616592], [4.272412, 1.505649, 7.815861], [4.273472, 1.505062, 15.657604], [1.488686, 4.294626, 48.083255], [1.505576, 4.272451, 7.815728], [1.505253, 4.27292, 15.616317], [4.288847, 4.288894, 7.815838], [4.287836, 4.294429, 15.657731], [0.122866, 5.737398, 2.03852], [5.5e-05, 5.3e-05, 9.857446], [0.085967, -0.035988, 17.692255], [2.786384, 2.868112, 2.003319], [2.888924, 2.889064, 9.772475], [2.811714, 2.869027, 17.597339], [1.557213, 1.509928, 3.923049], [1.600216, 1.600267, 11.723746], [1.55678, 1.509436, 19.550295], [4.54208, 1.234082, 3.88616], [4.477086, 1.300946, 11.723622], [4.53694, 1.231406, 19.570387], [1.351077, 4.389123, 3.919857], [1.300896, 4.477205, 11.723763], [1.344787, 4.382275, 19.556456], [4.129005, 4.113599, 3.900487], [4.177765, 4.177884, 11.723638], [4.11886, 4.106212, 19.564704], [0.064101, -0.036429, 5.77001], [-7.3e-05, 9.7e-05, 13.589939], [2.842373, 2.865105, 5.858297], [2.889057, 2.889087, 13.67491], [2.777826, 2.868889, 21.47668], [0.014724, 0.001801, -0.040624], [-6e-06, 5e-05, 7.815795], [0.019331, 0.00147, 15.641562], [2.888994, 2.88905, 7.815795], [2.850711, 2.889284, 15.639292], [0.186306, 0.154759, 3.90268], [-9e-06, 7.5e-05, 11.723692], [0.187837, 0.158129, 19.562262], [2.708951, 3.03902, 3.918703], [2.888991, 2.889075, 11.723692], [2.693512, 3.039426, 19.553058], [2.974743, 5.798341, 1.99076], [2.888996, 4.3e-05, 9.798088], [2.963053, 0.019951, 17.621828], [-0.087254, 2.91012, 1.991655], [1.8e-05, 2.889082, 9.798108], [-0.095317, 2.909182, 17.623266], [2.953751, 0.020767, 5.838635], [2.888985, 0.000107, 13.649296], [-0.073215, 2.908213, 5.837216], [-3.6e-05, 2.889068, 13.649276], [-0.09602, 2.909893, 21.478529], [1.486954, 1.488554, 23.572375], [1.486511, 1.487264, 31.744928], [1.485529, 1.486932, 39.946978], [4.291461, 1.489491, 23.49848], [4.290248, 1.487341, 31.746433], [4.290099, 1.486198, 39.949591], [4.312011, 1.476386, -0.00131], [1.492584, 4.286274, 23.571424], [1.486438, 4.290934, 31.744916], [1.486211, 4.291472, 39.947078], [4.291546, 4.296637, 23.499139], [4.290175, 4.291011, 31.74642], [4.290793, 4.290819, 39.949704], [4.310999, 4.306349, -0.004482], [-0.015506, -0.000131, 25.630637], [0.000261, 0.000157, 33.855428], [0.00257, -0.000234, 42.06402], [2.906489, 2.888501, 25.510676], [2.887169, 2.889158, 33.736815], [2.885007, 2.888632, 41.93916], [1.400243, 1.400527, 27.62703], [1.400992, 1.401933, 35.847328], [1.401501, 1.401316, 44.048058], [4.376259, 1.400347, 27.637981], [4.375255, 1.40201, 35.845823], [4.375019, 1.401805, 44.041246], [1.400289, 4.376665, 27.626813], [1.400919, 4.376264, 35.847315], [1.401185, 4.37527, 44.047825], [4.376427, 4.376291, 27.637939], [4.375182, 4.376342, 35.84581], [4.374857, 4.375025, 44.040487], [5.895075, -0.02603, 21.418921], [5.780502, -0.000173, 29.628319], [5.775913, 0.000117, 37.83771], [5.769679, 5.776262, 46.043484], [2.886315, 2.888927, 29.744279], [2.889005, 2.889118, 37.956323], [2.902162, 2.888337, 46.164916], [0.014892, 0.00109, 23.540539], [-0.000657, 0.000137, 31.745674], [-0.00068, -1.7e-05, 39.947594], [2.853928, 2.890017, 23.506417], [2.888343, 2.889137, 31.745674], [2.887599, 2.888989, 39.950432], [2.843121, 2.892243, -0.008793], [-0.000997, -0.000647, 27.639143], [-0.000913, 0.000137, 35.846569], [0.001518, -0.000949, 44.04666], [2.888103, 2.888334, 27.625362], [2.888087, 2.889137, 35.846569], [2.88746, 2.8883, 44.050229], [2.897252, -0.001076, 25.573692], [2.888213, 5.778089, 33.79606], [2.889181, 5.777595, 42.001456], [-0.00901, 2.887661, 25.573713], [-0.000783, 2.88909, 33.796183], [-0.001342, 2.888603, 42.00146], [2.969019, 0.021288, 21.479128], [2.888314, -0.000204, 29.686357], [2.887961, 0.000185, 37.897078], [2.900313, -3.2e-05, 46.102966], [-0.000772, 2.888774, 29.686384], [-0.001042, 2.889186, 37.896955], [-0.014374, 2.887675, 46.103248]]}}, "run_times": ["r²SCAN relaxation of a strained layer in the DFT code, 4 runs (20 atoms): 29 to 110 s each on 16 vCPUs (AMD EPYC, Intel Xeon).", "r²SCAN bands and permittivity of a strained layer in the DFT code (20 atoms): 98 s on 16 vCPUs (AMD EPYC).", "r²SCAN, HSE06, dielectric-dependent hybrid and spin–orbit levels of a strained layer in the DFT code, 2 runs (20 atoms): 145 to 352 s each on 16 vCPUs (Intel Xeon).", "r²SCAN bands and permittivity of a strained layer in the DFT code (20 atoms): 431 s on 16 vCPUs (Intel Xeon).", "r²SCAN relaxation of the superlattice (120 atoms): 337 s on 16 vCPUs (Intel Xeon)."]}